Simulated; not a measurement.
{"formula": "Sr2AuSn", "space_group": "P4/mmm", "property": "plasma frequency and Fermi velocity", "method": {"name": "r²SCAN", "program": "The DFT code and BoltzTraP2 26.3.1", "known_error": "In our tests on 28 metals, its plasma frequencies missed the measured ones by 13% in the median and were mostly too high, most of all in the magnets Fe and FeSn, at 1.7 and 2.6 times the measured."}, "notes": ["BoltzTraP2 interpolated the bands from 405 irreducible k-points. The sums over the Fermi surface are at 300 K, without spin–orbit coupling. The plasma frequency is Drude's, unscreened. All electrons are taken to have one mean free path λ, which isn't calculated. Correlations that make electrons heavier are left out."], "structure": {"cell": {"a": 5.693, "c": 3.777}, "sites": [["Sr", "2e", 0, 0.5, 0.5], ["Au", "1a", 0, 0, 0], ["Sn", "1c", 0.5, 0.5, 0]], "relaxed_in": "r²SCAN", "starting_structure": "a calculated one from the Alexandria database"}, "values": {"plasma_frequency_eV": 3.91, "rms_fermi_velocity_1e5_m_per_s": 6.16, "resistivity_times_mean_free_path_1e-16_ohm_m2": 22.2, "lowest_plasma_frequency_eV": 2.9, "highest_plasma_frequency_eV": 5.39, "resistivity_times_mean_free_path_along_best_axis_1e-16_ohm_m2": 13.7, "resistivity_times_mean_free_path_along_worst_axis_1e-16_ohm_m2": 32.1}, "ground_state": {"method": "r²SCAN", "program": "dft", "energy_above_hull_meV_per_atom": 85, "magnetic_order": "none"}, "notes_on_the_results": {"notes": ["The plasma frequency is 2.90 eV in the ab plane and 5.39 along c, with a root mean square of 3.91. On their own k-mesh, these sums have 0.47 states per eV and atom at the Fermi level.", "The resistivity times λ is 32.1 × 10⁻¹⁶ Ω m² in the ab plane and 13.7 along c, with a harmonic mean of 22.2."]}, "run_times": {"this_property": ["r²SCAN single point with band energies, 5 runs (4 atoms, 350 k-points): from 13 s (bands at 70 k-points) to 21 s (bands at 405 k-points) on 4 vCPUs (Intel Xeon), summing to 89 s.", "BoltzTraP2, band interpolation and Boltzmann transport, 3 runs (4 atoms): from 7 s (4 bands, 405 irreducible k-points) to 12 s (4 bands, 165 irreducible k-points) on 4 vCPUs (AMD EPYC), summing to 28 s.", "Together these used 7.8 vCPU-minutes."]}}